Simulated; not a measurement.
{"formula": "Sr2CaZn3Sn4", "space_group": "P-4m2", "property": "electric field gradients and quadrupole couplings", "method": {"name": "r²SCAN", "program": "dft", "known_error": "In our tests on 74 crystals, 83 quadrupole couplings of various elements lay typically 10% from the measured ones, and within 25% four times in five, though small ones can be far off."}, "notes": ["The gradients are for atoms at rest. Vzz is the tensor's principal value of largest size. A coupling is the size of eQVzz/h, for the isotope's tabulated quadrupole moment Q (Stone, IAEA, INDC(NDS)-0833, 2021). A site's number counts its element's sites in the structure's order.", "Spin–orbit coupling is left out, which can move the gradients at and beside Sn. In our tests it moved some heavy elements' by next to nothing, and Bi's in Bi₂Se₃ by over half."], "caution": "Some of these results are doubtful; see the notes after them.", "values": {"sites": {"Sr": {"Vzz_1e21_V_per_m2": -2.28, "asymmetry": 0.96, "isotope": "87Sr", "quadrupole_coupling_size_MHz": 16.8, "highest_NQR_line_MHz": 2.58}, "Ca": {"Vzz_1e21_V_per_m2": -1.89, "asymmetry": 0.0, "isotope": "43Ca", "quadrupole_coupling_size_MHz": 1.86, "highest_NQR_line_MHz": 0.399}, "Zn1": {"Vzz_1e21_V_per_m2": 0.19, "asymmetry": 0.0, "Vzz_axis": "along c", "isotope": "67Zn", "quadrupole_coupling_size_MHz": 0.556, "highest_NQR_line_MHz": 0.167}, "Zn2": {"Vzz_1e21_V_per_m2": -2.25, "asymmetry": 0.2, "Vzz_axis": "along c (towards a neighbouring Sn)", "isotope": "67Zn", "quadrupole_coupling_size_MHz": 6.65, "highest_NQR_line_MHz": 1.98}, "Sn1": {"Vzz_1e21_V_per_m2": -16.7, "asymmetry": 0.0}, "Sn2": {"Vzz_1e21_V_per_m2": -20.2, "asymmetry": 0.0}, "Sn3": {"Vzz_1e21_V_per_m2": -19.0, "asymmetry": 0.39}}}, "structure": {"cell": {"a": 4.712, "c": 12.029}, "sites": [["Sr", "2g", 0, 0.5, 0.2649], ["Ca", "1a", 0, 0, 0], ["Zn", "1b", 0.5, 0.5, 0], ["Zn", "2g", 0, 0.5, 0.6298], ["Sn", "1c", 0.5, 0.5, 0.5], ["Sn", "1d", 0, 0, 0.5], ["Sn", "2g", 0, 0.5, 0.8472]], "relaxed_in": "r²SCAN", "starting_structure": "a calculated one from the Alexandria database"}, "ground_state": {"method": "r²SCAN", "program": "dft", "energy_above_hull_meV_per_atom": 99, "magnetic_order": "none"}, "notes_on_the_results": {"notes": ["At Sr, Ca, Sn1, Sn2 and Sn3, a coarser mesh of k-points may change the gradient by up to a quarter, or by 0.04 × 10²¹ V/m² where it is small.", "Where the asymmetry is near 1, Vzz's sign and axis say little."]}, "run_times": {"this_property": ["r²SCAN single point with electric field gradients, 2 runs (10 atoms): 19 s (726 k-points) and 24 s (1,568 k-points) on 16 vCPUs (AMD EPYC)."]}}